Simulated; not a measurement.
{"formula": "Ba12Ag6Al", "space_group": "Im-3", "property": "relaxed structure and formation energy", "method": {"name": "r²SCAN", "program": "dft", "known_error": "On alloys and other crystals with few anions or none in our tests, it missed measured formation enthalpies by 0.05 eV per atom and volumes by 1.5% on average. Its competing phases and elements may have used any of our builds. Put on one zero, their energies agreed within 0.13 meV per atom in nine of ten, but about one magnetic run in fifty ended in another state."}, "notes": ["A learned potential took the relaxation's first steps, and DFT finished it. No distortion of lower symmetry was looked for, except any that an order of spins or orbitals brings, so the crystal may be unstable against one.", "In our tests the cohesive energies of 22 transition metals missed by 0.4 eV per atom on average, and a compound carries its elements' errors in proportion.", "The states at the Fermi level are averaged over about 0.1 eV."], "caution": "Some of these results are doubtful; see the notes after them.", "structure": {"cell": {"a": 11.726}, "sites": [["Ba", "24g", 0, 0.1797, 0.2972], ["Ag", "12e", 0.1215, 0, 0.5], ["Al", "2a", 0, 0, 0]], "relaxed_in": "r²SCAN", "before_relaxation": {"source": "a calculated one from the Alexandria database", "space_group": "Im-3", "cell": {"a": 11.774}, "sites": [["Ba", "24g", 0, 0.1812, 0.2939], ["Ag", "12e", 0.1218, 0, 0.5], ["Al", "2a", 0, 0, 0]]}}, "values": {"formation_energy_eV_per_atom": null, "cohesive_energy_eV_per_atom": 2.55, "band_gap_eV": 0.0, "states_at_fermi_level_per_eV_per_atom": 0.71, "unenhanced_sommerfeld_coefficient_mJ_per_K2_per_mol_of_atoms": 1.67, "density_g_per_cm3": 4.78, "volume_Å3_per_atom": 42.43, "magnetic_order": "ferrimagnetic", "kind_of_order_is_decided_in_this_method": true, "net_moment_μB_per_formula_unit": 0.39, "dimensions_of_bonding": 3, "is_polar": false, "nearest_neighbours_Å": {"Ag–Ag": 2.85, "Ba–Ag": 3.33, "Ba–Al": 4.07}, "neighbours": {"Ba": "4 Ag (1 at 3.33, 2 at 3.48 and 1 at 4.28 Å), 1 Al at 4.07 Å and 5 Ba (1 at 4.21 and 4 at 4.30 Å)", "Ag": "1 Ag at 2.85 Å and 8 Ba (2 at 3.33, 4 at 3.48 and 2 at 4.28 Å)", "Al": "12 Ba at 4.07 Å [icosahedron]"}, "energy_above_hull_meV_per_atom": null}, "notes_on_the_results": {"notes": ["The energy above the hull has no value, since the competing phases weren't searched for spins that no one atom holds, which could lower them too. Nor were the elements, so the formation energy, which such spins could change by much of its size, has no value either.", "The spin density's absolute value adds up to 4.50 μB per formula unit, and the moments within atomic spheres, without their signs, to 0.29. Before it's relaxed, this state lies 6.2 meV per atom below the one without spin. Another pattern of the spins is too close in energy to rank, so the pattern is in doubt, and with it the bands near the Fermi level. DFT often gives a metal weak moments that the real one lacks, so this one's may not be real.", "In its magnetic order, a distortion shifts atoms by up to 0.04 Å, which is averaged out in the structure that is given."]}, "run_times": {"relaxation_and_ground_state": ["The learned potential PET-MAD, first guess at the structure, which DFT may not use (19 atoms): 9 s on 4 vCPUs (AMD EPYC).", "r²SCAN single point, 2 runs (19 atoms): 20 s (4×4×4 k-mesh, light settings) and 63 s (3×3×3 k-mesh, spin-polarised) on 4 vCPUs (Intel Xeon).", "r²SCAN single point, 2 runs (19 atoms, 4×4×4 k-mesh, spin-polarised, light settings): 30 to 33 s each on 16 vCPUs (Intel Xeon).", "r²SCAN relaxation, 2 runs (19 atoms, 4 steps): 11 s (5×5×5 k-mesh) and 26 s (4×4×4 k-mesh, spin-polarised) on 16 vCPUs (Intel Xeon).", "r²SCAN single point, 14 runs: from 19 s (19 atoms, 32 k-points, light settings) to 17 min (38 atoms, 16 k-points, spin-polarised, light settings) on 4 vCPUs (Intel Xeon), summing to 56 min.", "r²SCAN single point, 2 runs (spin-polarised): 16 min (19 atoms, 6×6×6 k-mesh) and 28 min (38 atoms, 108 k-points) on 16 vCPUs (Intel Xeon).", "r²SCAN single point (19 atoms, 256 k-points, spin-polarised): 8.2 min on 4 vCPUs (Intel Xeon).", "r²SCAN single point (19 atoms, 256 k-points, spin-polarised): 9.4 min on 16 vCPUs (Intel Xeon).", "r²SCAN relaxation, 3 runs (38 atoms, spin-polarised): from 7.4 min (30 k-points, 4 steps) to 18 min (30 k-points, 5 steps) on 16 vCPUs (Intel Xeon), summing to 39 min.", "r²SCAN single point with band energies (38 atoms, 108 k-points, bands at 42 k-points, spin-polarised): 17 min on 16 vCPUs (Intel Xeon).", "Together these used 34 vCPU-hours."]}}